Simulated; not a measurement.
{"material": "Pm-3m NiAl(110) on Fm-3m Co₂MnSn(110)", "family": "joints between two conductors", "design": {"substrate": "Co2MnSn", "film": "NiAl", "fit": 1}, "method": "One abrupt interface between two stoichiometric slabs in vacuum, at 0 K, with the film strained to the substrate. Indices are on the axes of each space group's standard setting. Each crystal was relaxed beforehand in r²SCAN+rVV10 in VASP. The learned potential PET-MAD ranked its faces and endings, and with D3 chose the arrangement, and but for magnetic metals and some other magnets set the film's thinning and inner displacements and each slab's far face, which DFT holds as they are. r²SCAN+rVV10 in our DFT code (PAW, 480 eV, dipole correction) relaxed up to 6 Å on each side of the interface, and the same atoms of each slab alone, for up to three pairs of endings. The values are those of the pair with the highest work of separation less the cost of its two cuts, which is the potential's less what the bare slabs gain in DFT.", "check_against_measurements": {"summary": "The works were compared with published values for 30 pairs. The 6 pairs of solid elements, whose values rest on estimated surface energies, were 0.27 J/m² off (root mean square), but the 24 of a metal on a carbide, nitride or boride, mostly measured as liquid drops and then raised by 28% (the median by which the solid metals' calculated surface energies exceed their liquids' measured surface tensions), were 1.3 J/m² too high on average, and their differences hardly beat predicting none (1.15 against 1.26 J/m²). The work functions of 41 faces, nearly all of elements, were 0.31 eV off, and 0.11 eV too low on average. Works between other compounds, and the distance, are unchecked. About a fifth of the library was added after this comparison: most of its magnets, ordered alloys and semimetals, every crystal of over 24 atoms, and those with Pr, Nd or a noble gas.", "properties": {"work of separation": {"bar": "missed, with an error in a change of 1.18 J/m², against a bar of 0.45 and 1.44 for predicting no change", "least_change_taken_as_resolved": "1.45 J/m²"}, "contact potential": {"bar": "missed, with an error in a change of 0.41 eV, against a bar of 0.30 and 0.82 for predicting no change", "least_change_taken_as_resolved": "0.45 eV"}}}, "warnings": ["r²SCAN often makes a magnetic metal's moments too large, as it may Co₂MnSn's.", "Nothing tests how far the two crystals would react in time, or whether this interface could be grown. Other faces, endings or oxygen contents can give very different values."], "substrate": {"formula": "Co2MnSn", "space_group": "Fm-3m", "lattice_lengths_A": [5.935, 5.935, 5.935], "face": "(110)", "cells_in_the_ending": 1, "outer_planes_before_relaxing": "Co₂MnSn, Co₂MnSn at 2.1 Å", "on_the_relaxed_bare_face": "each element's outermost atom lies at a depth of 0.0 Å for Sn, 0.1 Å for Co and 0.2 Å for Mn", "bare_work_function_eV": 4.56}, "film": {"formula": "NiAl", "space_group": "Pm-3m", "lattice_lengths_A": [2.857, 2.857, 2.857], "face": "(110)", "cells_in_the_ending": 1, "outer_planes_before_relaxing": "NiAl, NiAl at 2.0 Å", "on_the_relaxed_bare_face": "each element's outermost atom lies at a depth of 0.0 Å for Al and 0.1 Å for Ni", "note": "The lattice lengths are the unstrained crystal's, and the bare levels the strained film's.", "bare_work_function_eV": 4.94}, "fit": "2 cells of NiAl(110) on 1 of Co₂MnSn(110), with [1-10] along [1-10], in 24.9 Å² and 48 atoms; the film is strained by +3.9% and +3.9% in the plane and −1.9% along its normal", "values": {"work_of_separation_J_per_m2": 4.11, "shortest_distance_across_A": 2.42, "contact_potential_eV": 0.38}, "standard_errors": {}, "definitions": {"work_of_separation_J_per_m2": "The energy to part the interface into two relaxed slabs, with the film still strained.", "shortest_distance_across_A": "The shortest distance between an atom of the substrate and one of the film.", "contact_potential_eV": "The film's work function less the substrate's, on the bare faces that join."}, "search": ["the learned potential PET-MAD, with D3's dispersion, relaxed 32 placings, and has a work of separation of 3.95 J/m² for this one", "Co₂MnSn ends, before relaxing and in one cell of its face, in Co₂MnSn, Co₂MnSn at 2.1 Å", "NiAl ends, before relaxing and in one cell of its face, in NiAl, NiAl at 2.0 Å", "the potential has no spin, and was given Ni in place of Co and Cr in place of Mn", "in the search, magnetic Co₂MnSn kept its bulk's structure throughout"], "other_endings": [], "bonding": "shortest distance across 2.42 Å (Al–Co, the film's atom first); contacts within 1.17 times their covalent radii and 0.7 Å of both atoms' shortest: Al–Co 16.1 per nm² at 2.42–2.49 Å, Ni–Mn 8.0 per nm² at 2.59 Å, Ni–Sn 8.0 per nm² at 2.63 Å, Ni–Co 16.1 per nm² at 2.90–2.91 Å, Al–Mn 8.0 per nm² at 2.93 Å, Al–Sn 8.0 per nm² at 3.00 Å", "magnetism": ["bulk Co₂MnSn is ferromagnetic, with 1.0 µB on Co and 3.4 µB on Mn and 5.2 µB for each formula unit, which came lowest from 10 collinear starts in VASP's r²SCAN before it was relaxed, by 96 meV for each magnetic atom; longer and non-collinear orders weren't tried, and the real crystal's may differ", "in our DFT code's spheres, which differ from VASP's, its magnetic atoms nearest the interface have 1.2 µB on Co and 3.5 µB on Mn, against 1.6 µB on Co and 3.6 µB on Mn at the bare face; inside the slab they have 1.1 µB on Co and 3.4 µB on Mn", "with spins started as in the bulk, the joined cell has 34.3 µB, and its parts 35.1"], "moments_of_the_structures_atoms_bohr_magnetons": [1.58, 1.58, 3.75, -0.06, 1.14, 1.14, 3.41, -0.05, 1.07, 1.07, 3.38, -0.06, 1.09, 1.09, 3.37, -0.05, 1.16, 1.16, 3.46, -0.05, 1.23, 1.23, 3.51, -0.03, 0.01, 0.0, 0.01, -0.0, -0.02, -0.0, -0.02, -0.0, 0.05, -0.0, 0.23, -0.03, 0.01, 0.0, 0.01, 0.0, -0.02, 0.0, -0.02, -0.0, 0.05, -0.0, 0.23, -0.02], "structure": {"cell_A": [[4.197, 0.0, 0.0], [0.0, 5.935, 0.0], [0.0, 0.0, 35.84]], "symbols": "Co Co Mn Sn Co Co Mn Sn Co Co Mn Sn Co Co Mn Sn Co Co Mn Sn Co Co Mn Sn Ni Al Ni Al Ni Al Ni Al Ni Al Ni Al Ni Al Ni Al Ni Al Ni Al Ni Al Ni Al", "substrate_atoms": 24, "positions_from_the_learned_potential_A": [[0.0, 4.45, 6.71], [0.0, 1.48, 6.71], [2.1, 2.97, 6.71], [2.1, 0.0, 6.71], [2.1, 1.48, 8.81], [2.1, 4.45, 8.81], [0.0, 0.0, 8.81], [0.0, 2.97, 8.81], [0.0, 4.45, 10.91], [0.0, 1.48, 10.91], [2.1, 2.97, 10.91], [2.1, 0.0, 10.91], [2.1, 1.48, 13.01], [2.1, 4.45, 13.01], [0.0, 0.0, 13.01], [0.0, 2.97, 13.01], [0.0, 4.45, 15.11], [0.0, 1.48, 15.11], [2.1, 2.97, 15.11], [2.1, 0.0, 15.11], [2.1, 1.48, 17.2], [2.1, 4.45, 17.2], [0.0, 0.0, 17.2], [0.0, 2.97, 17.2], [2.11, 4.45, 29.01], [0.01, 5.93, 29.13], [0.02, 4.45, 27.09], [2.11, 5.93, 27.14], [2.1, 4.45, 25.17], [0.01, 5.93, 25.16], [0.01, 4.45, 23.19], [2.11, 5.93, 23.2], [2.1, 4.47, 21.22], [0.01, 5.93, 21.23], [0.02, 4.52, 19.27], [2.11, 5.94, 19.17], [2.11, 1.48, 29.01], [0.01, 2.97, 29.13], [0.02, 1.48, 27.09], [2.11, 2.97, 27.14], [2.1, 1.48, 25.17], [0.01, 2.97, 25.16], [0.01, 1.49, 23.19], [2.11, 2.97, 23.18], [2.11, 1.46, 21.22], [0.01, 2.97, 21.22], [0.0, 1.42, 19.27], [2.1, 2.97, 19.3]], "relaxed_positions_A": [[0.0, 4.45, 6.71], [0.0, 1.48, 6.71], [2.1, 2.97, 6.71], [2.1, 0.0, 6.71], [2.1, 1.48, 8.81], [2.1, 4.45, 8.81], [0.0, 0.0, 8.81], [0.0, 2.97, 8.81], [0.0, 4.45, 10.91], [0.0, 1.48, 10.91], [2.1, 2.97, 10.91], [2.1, 0.0, 10.91], [2.1, 1.48, 13.01], [2.1, 4.45, 13.01], [0.0, 0.0, 13.0], [0.0, 2.97, 13.0], [0.0, 4.46, 15.1], [0.0, 1.47, 15.1], [2.1, 2.97, 15.09], [2.1, 0.0, 15.12], [2.1, 1.47, 17.3], [2.1, 4.46, 17.3], [0.0, 0.0, 17.18], [0.0, 2.97, 17.14], [2.11, 4.45, 29.05], [0.01, 5.94, 29.17], [0.01, 4.45, 27.13], [2.11, 5.94, 27.18], [2.1, 4.45, 25.21], [0.0, 5.94, 25.2], [0.0, 4.45, 23.22], [2.1, 5.94, 23.22], [2.1, 4.47, 21.22], [0.0, 5.94, 21.26], [0.0, 4.47, 19.31], [2.1, 5.94, 19.22], [2.11, 1.48, 29.05], [0.01, 2.97, 29.17], [0.01, 1.48, 27.13], [2.11, 2.97, 27.18], [2.1, 1.48, 25.21], [0.0, 2.97, 25.2], [0.0, 1.49, 23.22], [2.1, 2.97, 23.21], [2.1, 1.47, 21.22], [0.0, 2.97, 21.25], [0.0, 1.46, 19.31], [2.1, 2.97, 19.29]], "largest_force_eV_per_A": 0.043}, "run_times": ["structure search with the learned potential PET-MAD and D3 (48 atoms): 86 s on 16 vCPUs (AMD EPYC).", "r²SCAN+rVV10 relaxation of a slab in our DFT code, 3 runs (24 to 48 atoms): 28 to 608 s each on 16 vCPUs (Intel Xeon).", "r²SCAN+rVV10 single point of a slab in our DFT code, 3 runs (24 to 48 atoms): 23 to 276 s each on 16 vCPUs (Intel Xeon)."]}